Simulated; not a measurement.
{"material": "amorphous Al₀.₅Hf₀.₅O₁.₅N₀.₁₇ on GaN", "family": "amorphous insulators on GaN and silicon carbide", "design": {"channel": "GaN", "host": "Al", "guest": "Hf", "share": 0.5, "nitrogen": 0.1}, "what": "one periodic stack of amorphous Al₀.₅Hf₀.₅O₁.₅N₀.₁₇ and GaN(0001), with two interfaces", "formula": "Al22Ga120Hf22H18N128O74", "method": "Quenched from the melt with the learned potential PET-MAD, and partly relaxed in r²SCAN with the channel's inner planes held. The barriers use this stack's line-up, HSE06 edges for the channel, and dielectric-dependent PBE0 edges for the vibrating glass. The channel is two mirrored halves, whose backs are capped with hydrogen and face each other across a gap.", "check_against_measurements": {"summary": "Barriers for holes were compared with 18 photoemission values from three groups, mostly of simple oxides on GaN. A change of insulator within one group's values was 0.63 eV off, against 1.03 eV for predicting no change, but among the metal oxides alone it was hardly better than predicting no change. Barriers for electrons failed the same check (1.6 eV off, no better than no change), and oxynitrides, the interface's own dipole and the other properties are unchecked.", "properties": {"barrier for holes": {"bar": "missed, with an error in a change of 0.63 eV, where 0.5 was allowed and predicting no change gives 1.03", "least_change_taken_as_resolved": "0.65 eV"}}, "failed": {"barrier for electrons": "an error in a change of 1.63 eV, against a bar of 0.50 and 1.60 for predicting no change"}}, "known_limit": "Against 12 measured cases on GaN and SiC, ten of this method's conduction edges were within about 0.8 eV, as often high as low. MgO's was about 3 eV too low, and that of an oxide of Al and Ti 1.5 eV too high. So a change in the barrier for electrons between insulators was no better than predicting none.", "caveats": ["By our own rule, a cell is partly crystallised if its cations' strongest Bragg peak is over half a perfect crystal's. Glassy ones have 0.15 to 0.4 of it, and some lie between.", "The hybrid's gaps of these glasses can miss those of real films by about 2 eV either way. Silica's is 9.9 eV against a measured 8.9 (Afanas'ev and Stesmans, 2000), and MgO's barriers on GaN are 2.3 eV for holes and 0.1 for electrons, against a measured 1.2 and 2.8 (Supardan and colleagues, 2019)."], "against_photoemission": "This very pair wasn't compared. In the check's Al₂O₃ on GaN, the insulator's conduction edge over the channel's valence edge is 0.13 eV above the median of 3 series of measurements (whose values span 0.8 eV), and the barrier for holes is within 0.1 eV of the median of 2 series of measurements (whose values span 0.8 eV). In the check's Al₀.₆₄Ti₀.₃₆O₁.₆₈ on GaN, the insulator's conduction edge over the channel's valence edge is 1.55 eV above one group's measured value, and the barrier for holes is 0.66 eV above one group's measured value. In the check's HfO₂ on GaN, the barrier for holes is 0.31 eV above the median of 2 series of measurements (whose values span 1.3 eV). Nitrogen moves the valence edge, and this design may miss by another amount.", "quench_ps": 13.8, "partly_crystallised": false, "strongest_bragg_peak_of_the_cations": 0.191, "barriers_ev": {"electrons": 2.192, "holes": 0.399}, "r2scan_gap_at_one_k_point_ev": 1.601, "largest_force_left_ev_angstrom": 0.084, "structure_from_learned_potential": {"lattice_angstrom": [[9.567, 5.524, 0.0], [-9.567, 5.524, 0.0], [0.0, 0.0, 44.934]], "sites_fractional": [["Ga", 0.003, 0.5051, 0.6257], ["Ga", 0.163, 0.8409, 0.6239], ["Ga", 0.9961, 0.9988, 0.6222], ["Ga", 0.1646, 0.3326, 0.6227], ["Ga", 0.3334, 0.6702, 0.6222], ["Ga", 0.333, 0.1685, 0.6232], ["Ga", 0.4979, 0.5024, 0.6238], ["Ga", 0.668, 0.8342, 0.6238], ["Ga", 0.5062, 0.0056, 0.6255], ["Ga", 0.6646, 0.3382, 0.6262], ["Ga", 0.8316, 0.6637, 0.6232], ["Ga", 0.8343, 0.1643, 0.6247], ["N", 0.1664, 0.673, 0.6109], ["N", 0.337, 0.0015, 0.6108], ["N", 0.1657, 0.1647, 0.6094], ["N", 0.3318, 0.5016, 0.6095], ["N", 0.5021, 0.8383, 0.6104], ["N", 0.4994, 0.3369, 0.6099], ["N", 0.6655, 0.6665, 0.6101], ["N", 0.8298, 0.9999, 0.6085], ["N", 0.6691, 0.1724, 0.6118], ["N", 0.8339, 0.4973, 0.6104], ["N", 0.9968, 0.8317, 0.6085], ["N", 0.9968, 0.3359, 0.6104], ["Ga", 0.1659, 0.6673, 0.5667], ["Ga", 0.3342, 0.9998, 0.5668], ["Ga", 0.1666, 0.1661, 0.5662], ["Ga", 0.3334, 0.4998, 0.5661], ["Ga", 0.5009, 0.8348, 0.5666], ["Ga", 0.5005, 0.3341, 0.5666], ["Ga", 0.6668, 0.6668, 0.5665], ["Ga", 0.8328, 0.0001, 0.5658], ["Ga", 0.6673, 0.1679, 0.5674], ["Ga", 0.8335, 0.4991, 0.5669], ["Ga", 0.9995, 0.8327, 0.5659], ["Ga", 0.9988, 0.3338, 0.5668], ["N", 0.0, 0.5, 0.5524], ["N", 0.1667, 0.8333, 0.5524], ["N", 0.0, 0.0, 0.5524], ["N", 0.1667, 0.3333, 0.5524], ["N", 0.3333, 0.6667, 0.5524], ["N", 0.3333, 0.1667, 0.5524], ["N", 0.5, 0.5, 0.5524], ["N", 0.6667, 0.8333, 0.5524], ["N", 0.5, 0.0, 0.5524], ["N", 0.6667, 0.3333, 0.5524], ["N", 0.8333, 0.6667, 0.5524], ["N", 0.8333, 0.1667, 0.5524], ["Ga", 0.0, 0.5, 0.5088], ["Ga", 0.1667, 0.8333, 0.5088], ["Ga", 0.0, 0.0, 0.5088], ["Ga", 0.1667, 0.3333, 0.5088], ["Ga", 0.3333, 0.6667, 0.5088], ["Ga", 0.3333, 0.1667, 0.5088], ["Ga", 0.5, 0.5, 0.5088], ["Ga", 0.6667, 0.8333, 0.5088], ["Ga", 0.5, 0.0, 0.5088], ["Ga", 0.6667, 0.3333, 0.5088], ["Ga", 0.8333, 0.6667, 0.5088], ["Ga", 0.8333, 0.1667, 0.5088], ["N", 0.1667, 0.6667, 0.4946], ["N", 0.3333, 1.0, 0.4946], ["N", 0.1667, 0.1667, 0.4946], ["N", 0.3333, 0.5, 0.4946], ["N", 0.5, 0.8333, 0.4946], ["N", 0.5, 0.3333, 0.4946], ["N", 0.6667, 0.6667, 0.4946], ["N", 0.8333, 1.0, 0.4946], ["N", 0.6667, 0.1667, 0.4946], ["N", 0.8333, 0.5, 0.4946], ["N", 0.0, 0.8333, 0.4946], ["N", 1.0, 0.3333, 0.4946], ["Ga", 0.1667, 0.6667, 0.451], ["Ga", 0.3333, 1.0, 0.451], ["Ga", 0.1667, 0.1667, 0.451], ["Ga", 0.3333, 0.5, 0.451], ["Ga", 0.5, 0.8333, 0.451], ["Ga", 0.5, 0.3333, 0.451], ["Ga", 0.6667, 0.6667, 0.451], ["Ga", 0.8333, 1.0, 0.451], ["Ga", 0.6667, 0.1667, 0.451], ["Ga", 0.8333, 0.5, 0.451], ["Ga", 0.0, 0.8333, 0.451], ["Ga", 1.0, 0.3333, 0.451], ["N", 0.0, 0.5, 0.4368], ["N", 0.1667, 0.8333, 0.4368], ["N", 0.0, 0.0, 0.4368], ["N", 0.1667, 0.3333, 0.4368], ["N", 0.3333, 0.6667, 0.4368], ["N", 0.3333, 0.1667, 0.4368], ["N", 0.5, 0.5, 0.4368], ["N", 0.6667, 0.8333, 0.4368], ["N", 0.5, 0.0, 0.4368], ["N", 0.6667, 0.3333, 0.4368], ["N", 0.8333, 0.6667, 0.4368], ["N", 0.8333, 0.1667, 0.4368], ["Ga", 0.0, 0.5, 0.3932], ["Ga", 0.1667, 0.8333, 0.3932], ["Ga", 0.0, 0.0, 0.3932], ["Ga", 0.1667, 0.3333, 0.3932], ["Ga", 0.3333, 0.6667, 0.3932], ["Ga", 0.3333, 0.1667, 0.3932], ["Ga", 0.5, 0.5, 0.3932], ["Ga", 0.6667, 0.8333, 0.3932], ["Ga", 0.5, 0.0, 0.3932], ["Ga", 0.6667, 0.3333, 0.3932], ["Ga", 0.8333, 0.6667, 0.3932], ["Ga", 0.8333, 0.1667, 0.3932], ["N", 0.1667, 0.6667, 0.379], ["N", 0.3333, 1.0, 0.379], ["N", 0.1667, 0.1667, 0.379], ["N", 0.3333, 0.5, 0.379], ["N", 0.5, 0.8333, 0.379], ["N", 0.5, 0.3333, 0.379], ["N", 0.6667, 0.6667, 0.379], ["N", 0.8333, 1.0, 0.379], ["N", 0.6667, 0.1667, 0.379], ["N", 0.8333, 0.5, 0.379], ["N", 0.0, 0.8333, 0.379], ["N", 1.0, 0.3333, 0.379], ["H", 0.3333, 1.0, 0.3563], ["H", 0.1667, 0.1667, 0.3563], ["H", 0.3333, 0.5, 0.3563], ["H", 0.5, 0.8333, 0.3563], ["H", 0.6667, 0.6667, 0.3563], ["H", 0.6667, 0.1667, 0.3563], ["H", 0.8333, 0.5, 0.3563], ["H", 0.0, 0.8333, 0.3563], ["H", 1.0, 0.3333, 0.3563], ["Ga", 0.9957, 0.4965, 0.9987], ["Ga", 0.166, 0.8304, 0.0028], ["Ga", 0.9977, 0.0021, 0.0002], ["Ga", 0.165, 0.3386, 0.0044], ["Ga", 0.3349, 0.6629, 0.0006], ["Ga", 0.3314, 0.1587, 0.0005], ["Ga", 0.5015, 0.4972, 0.9973], ["Ga", 0.6665, 0.8333, 0.9998], ["Ga", 0.498, 0.9929, 0.9987], ["Ga", 0.6652, 0.3324, 0.0001], ["Ga", 0.835, 0.6718, 0.9985], ["Ga", 0.8316, 0.1685, 0.0011], ["N", 0.1654, 0.6614, 0.0136], ["N", 0.3338, 0.9955, 0.0147], ["N", 0.168, 0.1674, 0.0136], ["N", 0.3397, 0.5003, 0.0154], ["N", 0.5002, 0.8311, 0.0144], ["N", 0.4967, 0.3292, 0.0136], ["N", 0.666, 0.6652, 0.0127], ["N", 0.8301, 0.0004, 0.0146], ["N", 0.6608, 0.1625, 0.0134], ["N", 0.8302, 0.5018, 0.0137], ["N", 0.0011, 0.8365, 0.0145], ["N", 0.9945, 0.3342, 0.0164], ["Ga", 0.1664, 0.6648, 0.0577], ["Ga", 0.3343, 0.9998, 0.0582], ["Ga", 0.167, 0.1662, 0.0578], ["Ga", 0.3356, 0.5009, 0.0582], ["Ga", 0.5005, 0.8334, 0.0577], ["Ga", 0.4999, 0.3335, 0.0573], ["Ga", 0.6664, 0.666, 0.057], ["Ga", 0.8327, 0.0001, 0.0579], ["Ga", 0.6655, 0.166, 0.0574], ["Ga", 0.833, 0.5006, 0.0573], ["Ga", 0.9995, 0.8335, 0.058], ["Ga", 0.9986, 0.3339, 0.0588], ["N", 0.0, 0.5, 0.072], ["N", 0.1667, 0.8333, 0.072], ["N", 0.0, 0.0, 0.072], ["N", 0.1667, 0.3333, 0.072], ["N", 0.3333, 0.6667, 0.072], ["N", 0.3333, 0.1667, 0.072], ["N", 0.5, 0.5, 0.072], ["N", 0.6667, 0.8333, 0.072], ["N", 0.5, 0.0, 0.072], ["N", 0.6667, 0.3333, 0.072], ["N", 0.8333, 0.6667, 0.072], ["N", 0.8333, 0.1667, 0.072], ["Ga", 0.0, 0.5, 0.1156], ["Ga", 0.1667, 0.8333, 0.1156], ["Ga", 0.0, 0.0, 0.1156], ["Ga", 0.1667, 0.3333, 0.1156], ["Ga", 0.3333, 0.6667, 0.1156], ["Ga", 0.3333, 0.1667, 0.1156], ["Ga", 0.5, 0.5, 0.1156], ["Ga", 0.6667, 0.8333, 0.1156], ["Ga", 0.5, 0.0, 0.1156], ["Ga", 0.6667, 0.3333, 0.1156], ["Ga", 0.8333, 0.6667, 0.1156], ["Ga", 0.8333, 0.1667, 0.1156], ["N", 0.1667, 0.6667, 0.1298], ["N", 0.3333, 1.0, 0.1298], ["N", 0.1667, 0.1667, 0.1298], ["N", 0.3333, 0.5, 0.1298], ["N", 0.5, 0.8333, 0.1298], ["N", 0.5, 0.3333, 0.1298], ["N", 0.6667, 0.6667, 0.1298], ["N", 0.8333, 1.0, 0.1298], ["N", 0.6667, 0.1667, 0.1298], ["N", 0.8333, 0.5, 0.1298], ["N", 0.0, 0.8333, 0.1298], ["N", 1.0, 0.3333, 0.1298], ["Ga", 0.1667, 0.6667, 0.1734], ["Ga", 0.3333, 1.0, 0.1734], ["Ga", 0.1667, 0.1667, 0.1734], ["Ga", 0.3333, 0.5, 0.1734], ["Ga", 0.5, 0.8333, 0.1734], ["Ga", 0.5, 0.3333, 0.1734], ["Ga", 0.6667, 0.6667, 0.1734], ["Ga", 0.8333, 1.0, 0.1734], ["Ga", 0.6667, 0.1667, 0.1734], ["Ga", 0.8333, 0.5, 0.1734], ["Ga", 0.0, 0.8333, 0.1734], ["Ga", 1.0, 0.3333, 0.1734], ["N", 0.0, 0.5, 0.1876], ["N", 0.1667, 0.8333, 0.1876], ["N", 0.0, 0.0, 0.1876], ["N", 0.1667, 0.3333, 0.1876], ["N", 0.3333, 0.6667, 0.1876], ["N", 0.3333, 0.1667, 0.1876], ["N", 0.5, 0.5, 0.1876], ["N", 0.6667, 0.8333, 0.1876], ["N", 0.5, 0.0, 0.1876], ["N", 0.6667, 0.3333, 0.1876], ["N", 0.8333, 0.6667, 0.1876], ["N", 0.8333, 0.1667, 0.1876], ["Ga", 0.0, 0.5, 0.2312], ["Ga", 0.1667, 0.8333, 0.2312], ["Ga", 0.0, 0.0, 0.2312], ["Ga", 0.1667, 0.3333, 0.2312], ["Ga", 0.3333, 0.6667, 0.2312], ["Ga", 0.3333, 0.1667, 0.2312], ["Ga", 0.5, 0.5, 0.2312], ["Ga", 0.6667, 0.8333, 0.2312], ["Ga", 0.5, 0.0, 0.2312], ["Ga", 0.6667, 0.3333, 0.2312], ["Ga", 0.8333, 0.6667, 0.2312], ["Ga", 0.8333, 0.1667, 0.2312], ["N", 0.1667, 0.6667, 0.2454], ["N", 0.3333, 1.0, 0.2454], ["N", 0.1667, 0.1667, 0.2454], ["N", 0.3333, 0.5, 0.2454], ["N", 0.5, 0.8333, 0.2454], ["N", 0.5, 0.3333, 0.2454], ["N", 0.6667, 0.6667, 0.2454], ["N", 0.8333, 1.0, 0.2454], ["N", 0.6667, 0.1667, 0.2454], ["N", 0.8333, 0.5, 0.2454], ["N", 0.0, 0.8333, 0.2454], ["N", 1.0, 0.3333, 0.2454], ["H", 0.3333, 1.0, 0.2681], ["H", 0.1667, 0.1667, 0.2681], ["H", 0.3333, 0.5, 0.2681], ["H", 0.5, 0.8333, 0.2681], ["H", 0.6667, 0.6667, 0.2681], ["H", 0.6667, 0.1667, 0.2681], ["H", 0.8333, 0.5, 0.2681], ["H", 0.0, 0.8333, 0.2681], ["H", 1.0, 0.3333, 0.2681], ["Al", 0.312, 0.4741, 0.9454], ["Al", 0.913, 0.6234, 0.8832], ["O", 0.4346, 0.5714, 0.7739], ["O", 0.867, 0.8569, 0.7072], ["O", 0.2939, 0.6306, 0.8633], ["O", 0.0328, 0.637, 0.79], ["N", 0.3648, 0.3661, 0.8213], ["O", 0.2014, 0.3493, 0.8701], ["O", 0.3638, 0.6503, 0.96], ["O", 0.1755, 0.4681, 0.8146], ["Al", 0.0039, 0.6856, 0.9444], ["Hf", 0.7171, 0.2031, 0.8241], ["O", 0.0088, 0.5679, 0.8563], ["Hf", 0.0153, 0.216, 0.937], ["O", 0.0352, 0.8582, 0.7578], ["O", 0.3583, 0.8048, 0.8129], ["Hf", 0.5038, 0.7967, 0.9298], ["O", 0.9591, 0.5178, 0.9585], ["O", 0.6545, 0.3671, 0.667], ["O", 0.4715, 0.9444, 0.9575], ["O", 0.5764, 0.0966, 0.7279], ["Al", 0.9065, 0.0202, 0.8031], ["O", 0.4058, 0.5745, 0.9113], ["N", 0.4612, 0.3069, 0.9035], ["O", 0.6634, 0.4628, 0.718], ["O", 0.6355, 0.5605, 0.8012], ["O", 0.3113, 0.9003, 0.7672], ["Hf", 0.5762, 0.5095, 0.7521], ["O", 0.8089, 0.8583, 0.8215], ["O", 0.2228, 0.2932, 0.9273], ["O", 0.8446, 0.7481, 0.8984], ["Al", 0.9681, 0.8175, 0.6807], ["O", 0.1547, 0.887, 0.6646], ["O", 0.9591, 0.5153, 0.7392], ["O", 0.3551, 0.9676, 0.8501], ["O", 0.8235, 0.1191, 0.6655], ["O", 0.9461, 0.9515, 0.6606], ["Al", 0.4856, 0.296, 0.9448], ["O", 0.3777, 0.1468, 0.718], ["N", 0.9397, 0.0631, 0.9048], ["Hf", 0.0998, 0.7311, 0.7457], ["Hf", 0.846, 0.5001, 0.696], ["O", 0.8833, 0.2274, 0.8561], ["O", 0.8874, 0.9983, 0.763], ["O", 0.1178, 0.842, 0.8303], ["O", 0.0535, 0.1778, 0.7181], ["Hf", 0.2443, 0.2069, 0.8913], ["O", 0.7231, 0.7175, 0.7572], ["O", 0.8539, 0.2141, 0.961], ["Al", 0.2916, 0.4356, 0.7941], ["O", 0.9843, 0.7064, 0.7084], ["O", 0.2521, 0.7955, 0.708], ["O", 0.1651, 0.8214, 0.9605], ["Hf", 0.3397, 0.9966, 0.6887], ["O", 0.8236, 0.3029, 0.6979], ["O", 0.0537, 0.7085, 0.9079], ["Hf", 0.8141, 0.3396, 0.9302], ["O", 0.7398, 0.0145, 0.7141], ["Hf", 0.0291, 0.4518, 0.7754], ["Al", 0.8862, 0.8542, 0.7448], ["Al", 0.9884, 0.6642, 0.8256], ["O", 0.9777, 0.3425, 0.91], ["O", 0.6253, 0.0158, 0.8521], ["Al", 0.2015, 0.6339, 0.6877], ["O", 0.1372, 0.3105, 0.6618], ["O", 0.9102, 0.3761, 0.8122], ["N", 0.4781, 0.4584, 0.955], ["Al", 0.3798, 0.7841, 0.7743], ["O", 0.4578, 0.668, 0.7175], ["O", 0.1753, 0.4877, 0.7094], ["Hf", 0.7135, 0.0661, 0.7591], ["Hf", 0.4543, 0.1259, 0.7606], ["O", 0.1528, 0.3898, 0.9662], ["O", 0.1849, 0.3713, 0.762], ["O", 0.3575, 0.1297, 0.9583], ["N", 0.5799, 0.5426, 0.8743], ["O", 0.5208, 0.0318, 0.6688], ["Hf", 0.8397, 0.8788, 0.929], ["Al", 0.4939, 0.6723, 0.6806], ["O", 0.3453, 0.6756, 0.6635], ["Hf", 0.7697, 0.0759, 0.8858], ["Al", 0.2857, 0.9209, 0.8099], ["Al", 0.1978, 0.9505, 0.8622], ["O", 0.672, 0.8391, 0.9577], ["O", 0.8727, 0.722, 0.9578], ["Al", 0.6148, 0.3858, 0.875], ["O", 0.3581, 0.1748, 0.664], ["N", 0.6063, 0.1369, 0.7856], ["Al", 0.5162, 0.5002, 0.9131], ["O", 0.3141, 0.0896, 0.7984], ["O", 0.9812, 0.0281, 0.9603], ["Hf", 0.4787, 0.3461, 0.6905], ["O", 0.6494, 0.3245, 0.9582], ["O", 0.0325, 0.5315, 0.6682], ["N", 0.6184, 0.315, 0.8394], ["O", 0.6853, 0.1566, 0.9111], ["Hf", 0.0536, 0.4161, 0.8515], ["O", 0.3941, 0.8616, 0.9036], ["O", 0.1812, 0.0958, 0.8514], ["O", 0.537, 0.7146, 0.837], ["Hf", 0.0173, 0.2988, 0.6935], ["Al", 0.0393, 0.1888, 0.7565], ["Hf", 0.3158, 0.9492, 0.9329], ["Al", 0.5418, 0.3823, 0.8129], ["Hf", 0.7275, 0.7429, 0.8629], ["O", 0.2388, 0.6303, 0.7591], ["Al", 0.6842, 0.1197, 0.694], ["O", 0.775, 0.4563, 0.8979], ["O", 0.7899, 0.0789, 0.8035], ["O", 0.6497, 0.8174, 0.6657], ["Hf", 0.3852, 0.5191, 0.8575], ["Hf", 0.434, 0.8385, 0.8557], ["O", 0.8509, 0.6526, 0.6633], ["Al", 0.2373, 0.1758, 0.8164], ["O", 0.9149, 0.2513, 0.7577], ["O", 0.5175, 0.3292, 0.7735], ["N", 0.6626, 0.8492, 0.8971], ["O", 0.8558, 0.6647, 0.8483], ["Al", 0.3151, 0.5262, 0.7359], ["O", 0.4052, 0.4155, 0.7251], ["O", 0.5634, 0.8553, 0.7717], ["O", 0.2216, 0.0072, 0.9004], ["Al", 0.81, 0.9537, 0.6847], ["O", 0.4863, 0.5113, 0.6662], ["O", 0.0839, 0.1489, 0.7971], ["Hf", 0.6311, 0.7402, 0.7951]]}, "structure_after_r2scan": {"lattice_angstrom": [[9.567, 5.524, 0.0], [-9.567, 5.524, 0.0], [0.0, 0.0, 44.934]], "sites_fractional": [["Ga", 0.0056, 0.5066, 0.6261], ["Ga", 0.1651, 0.8423, 0.6244], ["Ga", 0.9978, 0.9996, 0.6222], ["Ga", 0.1649, 0.3328, 0.6231], ["Ga", 0.3347, 0.6704, 0.622], ["Ga", 0.3354, 0.1696, 0.6236], ["Ga", 0.4993, 0.5027, 0.6241], ["Ga", 0.6699, 0.8352, 0.6238], ["Ga", 0.5076, 0.0062, 0.6255], ["Ga", 0.667, 0.3394, 0.6263], ["Ga", 0.8338, 0.6648, 0.6236], ["Ga", 0.8358, 0.1652, 0.6247], ["N", 0.1683, 0.6743, 0.6108], ["N", 0.3388, 0.0027, 0.6107], ["N", 0.1677, 0.1658, 0.6096], ["N", 0.3327, 0.5014, 0.6095], ["N", 0.5038, 0.8388, 0.6102], ["N", 0.5015, 0.338, 0.61], ["N", 0.6672, 0.6671, 0.6101], ["N", 0.8315, 0.0006, 0.6084], ["N", 0.6703, 0.173, 0.6116], ["N", 0.8364, 0.4988, 0.6105], ["N", 0.9989, 0.8327, 0.6086], ["N", 0.9979, 0.3369, 0.6103], ["Ga", 0.1659, 0.6675, 0.5669], ["Ga", 0.3343, 0.0, 0.567], ["Ga", 0.1669, 0.1664, 0.5664], ["Ga", 0.3334, 0.4997, 0.5663], ["Ga", 0.5012, 0.835, 0.5667], ["Ga", 0.5008, 0.3343, 0.5668], ["Ga", 0.667, 0.6668, 0.5667], ["Ga", 0.8329, 0.0001, 0.566], ["Ga", 0.6674, 0.1681, 0.5675], ["Ga", 0.8338, 0.4992, 0.5672], ["Ga", 0.9998, 0.8329, 0.5661], ["Ga", 0.9989, 0.3339, 0.567], ["N", 0.0, 0.5, 0.5524], ["N", 0.1667, 0.8333, 0.5524], ["N", 0.0, 0.0, 0.5524], ["N", 0.1667, 0.3333, 0.5524], ["N", 0.3333, 0.6667, 0.5524], ["N", 0.3333, 0.1667, 0.5524], ["N", 0.5, 0.5, 0.5524], ["N", 0.6667, 0.8333, 0.5524], ["N", 0.5, 0.0, 0.5524], ["N", 0.6667, 0.3333, 0.5524], ["N", 0.8333, 0.6667, 0.5524], ["N", 0.8333, 0.1667, 0.5524], ["Ga", 0.0, 0.5, 0.5088], ["Ga", 0.1667, 0.8333, 0.5088], ["Ga", 0.0, 0.0, 0.5088], ["Ga", 0.1667, 0.3333, 0.5088], ["Ga", 0.3333, 0.6667, 0.5088], ["Ga", 0.3333, 0.1667, 0.5088], ["Ga", 0.5, 0.5, 0.5088], ["Ga", 0.6667, 0.8333, 0.5088], ["Ga", 0.5, 0.0, 0.5088], ["Ga", 0.6667, 0.3333, 0.5088], ["Ga", 0.8333, 0.6667, 0.5088], ["Ga", 0.8333, 0.1667, 0.5088], ["N", 0.1667, 0.6667, 0.4946], ["N", 0.3333, 1.0, 0.4946], ["N", 0.1667, 0.1667, 0.4946], ["N", 0.3333, 0.5, 0.4946], ["N", 0.5, 0.8333, 0.4946], ["N", 0.5, 0.3333, 0.4946], ["N", 0.6667, 0.6667, 0.4946], ["N", 0.8333, 1.0, 0.4946], ["N", 0.6667, 0.1667, 0.4946], ["N", 0.8333, 0.5, 0.4946], ["N", 0.0, 0.8333, 0.4946], ["N", 1.0, 0.3333, 0.4946], ["Ga", 0.1667, 0.6667, 0.451], ["Ga", 0.3333, 1.0, 0.451], ["Ga", 0.1667, 0.1667, 0.451], ["Ga", 0.3333, 0.5, 0.451], ["Ga", 0.5, 0.8333, 0.451], ["Ga", 0.5, 0.3333, 0.451], ["Ga", 0.6667, 0.6667, 0.451], ["Ga", 0.8333, 1.0, 0.451], ["Ga", 0.6667, 0.1667, 0.451], ["Ga", 0.8333, 0.5, 0.451], ["Ga", 0.0, 0.8333, 0.451], ["Ga", 1.0, 0.3333, 0.451], ["N", 0.0, 0.5, 0.4368], ["N", 0.1667, 0.8333, 0.4368], ["N", 0.0, 0.0, 0.4368], ["N", 0.1667, 0.3333, 0.4368], ["N", 0.3333, 0.6667, 0.4368], ["N", 0.3333, 0.1667, 0.4368], ["N", 0.5, 0.5, 0.4368], ["N", 0.6667, 0.8333, 0.4368], ["N", 0.5, 0.0, 0.4368], ["N", 0.6667, 0.3333, 0.4368], ["N", 0.8333, 0.6667, 0.4368], ["N", 0.8333, 0.1667, 0.4368], ["Ga", 0.0, 0.5, 0.3932], ["Ga", 0.1667, 0.8333, 0.3932], ["Ga", 0.0, 0.0, 0.3932], ["Ga", 0.1667, 0.3333, 0.3932], ["Ga", 0.3333, 0.6667, 0.3932], ["Ga", 0.3333, 0.1667, 0.3932], ["Ga", 0.5, 0.5, 0.3932], ["Ga", 0.6667, 0.8333, 0.3932], ["Ga", 0.5, 0.0, 0.3932], ["Ga", 0.6667, 0.3333, 0.3932], ["Ga", 0.8333, 0.6667, 0.3932], ["Ga", 0.8333, 0.1667, 0.3932], ["N", 0.1667, 0.6667, 0.379], ["N", 0.3333, 1.0, 0.379], ["N", 0.1667, 0.1667, 0.379], ["N", 0.3333, 0.5, 0.379], ["N", 0.5, 0.8333, 0.379], ["N", 0.5, 0.3333, 0.379], ["N", 0.6667, 0.6667, 0.379], ["N", 0.8333, 1.0, 0.379], ["N", 0.6667, 0.1667, 0.379], ["N", 0.8333, 0.5, 0.379], ["N", 0.0, 0.8333, 0.379], ["N", 1.0, 0.3333, 0.379], ["H", 0.3333, 1.0, 0.3563], ["H", 0.1667, 0.1667, 0.3563], ["H", 0.3333, 0.5, 0.3563], ["H", 0.5, 0.8333, 0.3563], ["H", 0.6667, 0.6667, 0.3563], ["H", 0.6667, 0.1667, 0.3563], ["H", 0.8333, 0.5, 0.3563], ["H", 0.0, 0.8333, 0.3563], ["H", 1.0, 0.3333, 0.3563], ["Ga", 0.9952, 0.4954, 0.9989], ["Ga", 0.1668, 0.8304, 0.0024], ["Ga", 0.9974, 0.0013, 0.0005], ["Ga", 0.1671, 0.3395, 0.0052], ["Ga", 0.3357, 0.6626, 0.0001], ["Ga", 0.3319, 0.1573, 0.0002], ["Ga", 0.5006, 0.4945, 0.9972], ["Ga", 0.6668, 0.8317, 0.9998], ["Ga", 0.4972, 0.9915, 0.9981], ["Ga", 0.6645, 0.3307, 0.0007], ["Ga", 0.8348, 0.6709, 0.9984], ["Ga", 0.8299, 0.1667, 0.0021], ["N", 0.1658, 0.6608, 0.0135], ["N", 0.3341, 0.9944, 0.0148], ["N", 0.1684, 0.1669, 0.0136], ["N", 0.3405, 0.5012, 0.0157], ["N", 0.5007, 0.8304, 0.0142], ["N", 0.4963, 0.3273, 0.0141], ["N", 0.6662, 0.6638, 0.0128], ["N", 0.8302, 0.999, 0.0149], ["N", 0.6595, 0.1607, 0.014], ["N", 0.8304, 0.5012, 0.0138], ["N", 0.0014, 0.836, 0.0145], ["N", 0.995, 0.3336, 0.0165], ["Ga", 0.1665, 0.6648, 0.0575], ["Ga", 0.3344, 0.9996, 0.058], ["Ga", 0.1672, 0.1661, 0.0578], ["Ga", 0.336, 0.5015, 0.0583], ["Ga", 0.5004, 0.8334, 0.0575], ["Ga", 0.4994, 0.3332, 0.0574], ["Ga", 0.6663, 0.6657, 0.0568], ["Ga", 0.8325, 0.9996, 0.058], ["Ga", 0.6648, 0.1654, 0.0575], ["Ga", 0.833, 0.5006, 0.0573], ["Ga", 0.9995, 0.8334, 0.0579], ["Ga", 0.9986, 0.334, 0.0589], ["N", 0.0, 0.5, 0.072], ["N", 0.1667, 0.8333, 0.072], ["N", 0.0, 0.0, 0.072], ["N", 0.1667, 0.3333, 0.072], ["N", 0.3333, 0.6667, 0.072], ["N", 0.3333, 0.1667, 0.072], ["N", 0.5, 0.5, 0.072], ["N", 0.6667, 0.8333, 0.072], ["N", 0.5, 0.0, 0.072], ["N", 0.6667, 0.3333, 0.072], ["N", 0.8333, 0.6667, 0.072], ["N", 0.8333, 0.1667, 0.072], ["Ga", 0.0, 0.5, 0.1156], ["Ga", 0.1667, 0.8333, 0.1156], ["Ga", 0.0, 0.0, 0.1156], ["Ga", 0.1667, 0.3333, 0.1156], ["Ga", 0.3333, 0.6667, 0.1156], ["Ga", 0.3333, 0.1667, 0.1156], ["Ga", 0.5, 0.5, 0.1156], ["Ga", 0.6667, 0.8333, 0.1156], ["Ga", 0.5, 0.0, 0.1156], ["Ga", 0.6667, 0.3333, 0.1156], ["Ga", 0.8333, 0.6667, 0.1156], ["Ga", 0.8333, 0.1667, 0.1156], ["N", 0.1667, 0.6667, 0.1298], ["N", 0.3333, 1.0, 0.1298], ["N", 0.1667, 0.1667, 0.1298], ["N", 0.3333, 0.5, 0.1298], ["N", 0.5, 0.8333, 0.1298], ["N", 0.5, 0.3333, 0.1298], ["N", 0.6667, 0.6667, 0.1298], ["N", 0.8333, 1.0, 0.1298], ["N", 0.6667, 0.1667, 0.1298], ["N", 0.8333, 0.5, 0.1298], ["N", 0.0, 0.8333, 0.1298], ["N", 1.0, 0.3333, 0.1298], ["Ga", 0.1667, 0.6667, 0.1734], ["Ga", 0.3333, 1.0, 0.1734], ["Ga", 0.1667, 0.1667, 0.1734], ["Ga", 0.3333, 0.5, 0.1734], ["Ga", 0.5, 0.8333, 0.1734], ["Ga", 0.5, 0.3333, 0.1734], ["Ga", 0.6667, 0.6667, 0.1734], ["Ga", 0.8333, 1.0, 0.1734], ["Ga", 0.6667, 0.1667, 0.1734], ["Ga", 0.8333, 0.5, 0.1734], ["Ga", 0.0, 0.8333, 0.1734], ["Ga", 1.0, 0.3333, 0.1734], ["N", 0.0, 0.5, 0.1876], ["N", 0.1667, 0.8333, 0.1876], ["N", 0.0, 0.0, 0.1876], ["N", 0.1667, 0.3333, 0.1876], ["N", 0.3333, 0.6667, 0.1876], ["N", 0.3333, 0.1667, 0.1876], ["N", 0.5, 0.5, 0.1876], ["N", 0.6667, 0.8333, 0.1876], ["N", 0.5, 0.0, 0.1876], ["N", 0.6667, 0.3333, 0.1876], ["N", 0.8333, 0.6667, 0.1876], ["N", 0.8333, 0.1667, 0.1876], ["Ga", 0.0, 0.5, 0.2312], ["Ga", 0.1667, 0.8333, 0.2312], ["Ga", 0.0, 0.0, 0.2312], ["Ga", 0.1667, 0.3333, 0.2312], ["Ga", 0.3333, 0.6667, 0.2312], ["Ga", 0.3333, 0.1667, 0.2312], ["Ga", 0.5, 0.5, 0.2312], ["Ga", 0.6667, 0.8333, 0.2312], ["Ga", 0.5, 0.0, 0.2312], ["Ga", 0.6667, 0.3333, 0.2312], ["Ga", 0.8333, 0.6667, 0.2312], ["Ga", 0.8333, 0.1667, 0.2312], ["N", 0.1667, 0.6667, 0.2454], ["N", 0.3333, 1.0, 0.2454], ["N", 0.1667, 0.1667, 0.2454], ["N", 0.3333, 0.5, 0.2454], ["N", 0.5, 0.8333, 0.2454], ["N", 0.5, 0.3333, 0.2454], ["N", 0.6667, 0.6667, 0.2454], ["N", 0.8333, 1.0, 0.2454], ["N", 0.6667, 0.1667, 0.2454], ["N", 0.8333, 0.5, 0.2454], ["N", 0.0, 0.8333, 0.2454], ["N", 1.0, 0.3333, 0.2454], ["H", 0.3333, 1.0, 0.2681], ["H", 0.1667, 0.1667, 0.2681], ["H", 0.3333, 0.5, 0.2681], ["H", 0.5, 0.8333, 0.2681], ["H", 0.6667, 0.6667, 0.2681], ["H", 0.6667, 0.1667, 0.2681], ["H", 0.8333, 0.5, 0.2681], ["H", 0.0, 0.8333, 0.2681], ["H", 1.0, 0.3333, 0.2681], ["Al", 0.3165, 0.4734, 0.9448], ["Al", 0.924, 0.6255, 0.8831], ["O", 0.4458, 0.5801, 0.7738], ["O", 0.8708, 0.8598, 0.7074], ["O", 0.3012, 0.6295, 0.8621], ["O", 0.0379, 0.6399, 0.7893], ["N", 0.3732, 0.3712, 0.821], ["O", 0.1931, 0.346, 0.8675], ["O", 0.3652, 0.6487, 0.9597], ["O", 0.1825, 0.4751, 0.8122], ["Al", 0.0048, 0.6817, 0.9446], ["Hf", 0.7247, 0.2069, 0.8241], ["O", 0.0199, 0.5746, 0.8558], ["Hf", 0.018, 0.2213, 0.9405], ["O", 0.0475, 0.8676, 0.7574], ["O", 0.3716, 0.8082, 0.8122], ["Hf", 0.5077, 0.7959, 0.9298], ["O", 0.9578, 0.5136, 0.9587], ["O", 0.66, 0.3699, 0.6669], ["O", 0.4689, 0.9414, 0.9573], ["O", 0.5812, 0.0965, 0.7273], ["Al", 0.9162, 0.0251, 0.803], ["O", 0.4154, 0.5759, 0.9111], ["N", 0.4776, 0.3078, 0.9047], ["O", 0.6721, 0.4647, 0.7186], ["O", 0.6447, 0.5655, 0.8017], ["O", 0.3219, 0.9038, 0.7669], ["Hf", 0.5879, 0.514, 0.753], ["O", 0.8191, 0.864, 0.8218], ["O", 0.222, 0.3013, 0.9251], ["O", 0.8561, 0.7512, 0.8988], ["Al", 0.9724, 0.8211, 0.6811], ["O", 0.1597, 0.8921, 0.6648], ["O", 0.97, 0.5195, 0.7381], ["O", 0.3699, 0.973, 0.8493], ["O", 0.8222, 0.1175, 0.665], ["O", 0.9484, 0.9527, 0.6606], ["Al", 0.4821, 0.2888, 0.9446], ["O", 0.3884, 0.1552, 0.7182], ["N", 0.9667, 0.0722, 0.9038], ["Hf", 0.1085, 0.737, 0.7456], ["Hf", 0.8543, 0.5043, 0.6966], ["O", 0.8931, 0.2324, 0.8558], ["O", 0.8953, 0.0021, 0.763], ["O", 0.1324, 0.8464, 0.8298], ["O", 0.0667, 0.177, 0.7182], ["Hf", 0.1748, 0.175, 0.8905], ["O", 0.7344, 0.7216, 0.7578], ["O", 0.8482, 0.2088, 0.9622], ["Al", 0.303, 0.4434, 0.7936], ["O", 0.9893, 0.7116, 0.7089], ["O", 0.2576, 0.7981, 0.7077], ["O", 0.1647, 0.8199, 0.9606], ["Hf", 0.3464, 0.0018, 0.6892], ["O", 0.8293, 0.3051, 0.6978], ["O", 0.0621, 0.706, 0.9087], ["Hf", 0.805, 0.3339, 0.9304], ["O", 0.7516, 0.0221, 0.7139], ["Hf", 0.0385, 0.4557, 0.7745], ["Al", 0.8954, 0.8592, 0.7449], ["Al", 0.9991, 0.671, 0.8253], ["O", 0.9643, 0.323, 0.9115], ["O", 0.6368, 0.0179, 0.8528], ["Al", 0.207, 0.6348, 0.688], ["O", 0.132, 0.309, 0.6619], ["O", 0.9187, 0.3789, 0.8114], ["N", 0.4736, 0.4516, 0.9557], ["Al", 0.3909, 0.7867, 0.7734], ["O", 0.4585, 0.6761, 0.7169], ["O", 0.1813, 0.4874, 0.7092], ["Hf", 0.7243, 0.0699, 0.7589], ["Hf", 0.4646, 0.131, 0.7607], ["O", 0.1568, 0.3898, 0.9666], ["O", 0.1987, 0.3756, 0.7613], ["O", 0.3519, 0.1231, 0.9585], ["N", 0.5876, 0.5429, 0.8743], ["O", 0.5232, 0.0325, 0.6684], ["Hf", 0.8436, 0.8761, 0.9289], ["Al", 0.4964, 0.6737, 0.6805], ["O", 0.3477, 0.6751, 0.6631], ["Hf", 0.7814, 0.0858, 0.886], ["Al", 0.2989, 0.9245, 0.8093], ["Al", 0.2147, 0.9606, 0.8609], ["O", 0.6744, 0.8352, 0.9581], ["O", 0.8739, 0.7204, 0.9577], ["Al", 0.6181, 0.381, 0.876], ["O", 0.3656, 0.1783, 0.6641], ["N", 0.6198, 0.1445, 0.7848], ["Al", 0.5191, 0.491, 0.9132], ["O", 0.3251, 0.0933, 0.7983], ["O", 0.9805, 0.0287, 0.9605], ["Hf", 0.4876, 0.3501, 0.6913], ["O", 0.6462, 0.3177, 0.9594], ["O", 0.0387, 0.538, 0.668], ["N", 0.6285, 0.3184, 0.8394], ["O", 0.6819, 0.1526, 0.9106], ["Hf", 0.0623, 0.4226, 0.8488], ["O", 0.3983, 0.8594, 0.9031], ["O", 0.1844, 0.0964, 0.8496], ["O", 0.5466, 0.7155, 0.838], ["Hf", 0.0205, 0.2963, 0.6954], ["Al", 0.0525, 0.1924, 0.7564], ["Hf", 0.3121, 0.9444, 0.9315], ["Al", 0.5522, 0.3879, 0.8135], ["Hf", 0.7351, 0.7417, 0.8631], ["O", 0.2464, 0.6343, 0.7585], ["Al", 0.6893, 0.1222, 0.694], ["O", 0.7869, 0.4584, 0.8977], ["O", 0.8008, 0.0851, 0.8031], ["O", 0.6522, 0.8182, 0.6655], ["Hf", 0.3911, 0.5144, 0.8584], ["Hf", 0.4428, 0.8386, 0.8552], ["O", 0.8565, 0.6564, 0.6635], ["Al", 0.2478, 0.1812, 0.8154], ["O", 0.9292, 0.2566, 0.7561], ["O", 0.5271, 0.3332, 0.7741], ["N", 0.6795, 0.8581, 0.8983], ["O", 0.8674, 0.6711, 0.8484], ["Al", 0.3236, 0.5298, 0.7356], ["O", 0.4198, 0.4276, 0.7253], ["O", 0.5751, 0.8604, 0.7712], ["O", 0.2195, 0.0048, 0.8993], ["Al", 0.8128, 0.9544, 0.6845], ["O", 0.4899, 0.5131, 0.6662], ["O", 0.0941, 0.1534, 0.7962], ["Hf", 0.6414, 0.746, 0.7957]]}, "definitions": "The barrier for holes is the channel's valence edge less the insulator's, and that for electrons is the insulator's conduction edge less the channel's. By our own rule, the glass's valence edge passes over one filled level for every 20 anions, which in oxides usually puts it 0.2 to 0.7 eV under the highest, and with nitrogen can put it further. Its conduction edge passes over up to as many empty levels that are spread over fewer than ten atoms.", "run_times": ["r²SCAN and HSE06 on the channel's crystal (4 atoms): 11 s on 16 vCPUs (Intel Xeon).", "melt, quench and vibrations of the glass with PET-MAD, 6 runs (112 atoms): 1,191 to 1,265 s each on 4 vCPUs (Intel Xeon).", "r²SCAN relaxation of the glass in the DFT code, 6 runs (112 atoms): 150 to 450 s each on 16 vCPUs (AMD EPYC).", "levels of the glass in the DFT code, once with HSE06 and twice with dielectric-dependent PBE0, 6 runs (112 atoms): 351 to 1,227 s each on 16 vCPUs (AMD EPYC, Intel Xeon).", "melt and quench of the insulator on the channel with PET-MAD, 10 runs (294 atoms): 989 to 1,937 s each on 16 vCPUs (AMD EPYC, Intel Xeon).", "r²SCAN relaxation of the stack in the DFT code, 10 runs (384 atoms): 434 to 1,218 s each on 16 vCPUs (AMD EPYC, Intel Xeon)."]}